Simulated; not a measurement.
{"formula": "CrAl2", "space_group": "Pnma", "property": "surface energy and work function", "of": {"face": "(0 0 1)", "termination": "Al, with Cr at 0.14 Å beneath it as cut"}, "method": {"name": "r²SCAN on a slab", "program": "dft", "known_error": "In our r²SCAN tests on four faces of Fe and Ni, work functions were 0.25 to 1.0 eV too low, and Fe's mean surface energy matched measurement; other magnets' are untested."}, "notes": ["The slab was started in the crystal's magnetic order, and no other was tried at the face.", "The surface stress is rough: in our test on one face of a metal, it went from 0.8 to 1.9 N/m with the mesh and the thickness.", "The moments are sizes, for each element's outermost atoms, however deep those lie. Each is within a sphere whose radius is about 0.4 of its atom's shortest bond, so a change in that bond at the face changes the value by that alone.", "The cut breaks 28.3 Cr–Al (2.77 to 2.82 Å), 18.9 Al–Al (2.71 to 2.80 Å) and 9.4 Cr–Cr (2.83 Å) bonds per nm², for the two new faces together.", "The slab is bare and stoichiometric. A learned potential (PET-OMat) chose its cut and starting positions, from which r²SCAN relaxed it. A reconstruction may have been missed, and no other thickness was tried.", "The remaining notes are on the crystal's structure and ground state.", "r²SCAN puts the magnetic metals Cr, Fe and Co too low in energy beside many of their compounds, so one that has been made can seem unstable, most of all where that element is among its competing phases.", "r²SCAN can give a metal moments that are too large, or that the real one lacks, and can choose the wrong order.", "r²SCAN's large moments on Cr made several metals' volumes over 5% too large in our tests."], "structure": {"cell": {"a": 5.493, "b": 3.855, "c": 8.367}, "sites": [["Cr", "4c", 0.1218, 0.25, 0.0942], ["Al", "4c", 0.1276, 0.25, 0.7577], ["Al", "4c", 0.1281, 0.25, 0.4228]], "relaxed_in": "r²SCAN", "starting_structure": "a calculated one from the Alexandria database", "slab": {"atoms": 24, "thickness_A": 16.7, "surface_cell": {"a": 3.85, "b": 5.49, "gamma": 90.0}}}, "values": {"surface_energy_J_per_m2": 1.68, "work_function_eV": 4.3, "tensile_surface_stress_averaged_over_directions_N_per_m": 0.8, "outer_atoms_move_out_from_slab_middle_A": {"Al": 0.0}, "moment_within_spheres_of_topmost_atoms_μB": {"Cr": 3.47}, "their_moment_within_spheres_in_the_crystal_μB": {"Cr": 2.95}}, "ground_state": {"method": "r²SCAN", "program": "dft", "energy_above_hull_meV_per_atom": 64, "magnetic_order": "antiferromagnetic"}, "notes_on_the_results": {"notes": ["Another cut of this face gives 1.53 J/m², as the mean of its two sides.", "Another cut of this face gives 1.69 J/m², as the mean of its two sides."]}, "run_times": {"this_property": ["The learned potential PET-OMat, first guess at the structure, which DFT may not use (12 atoms): 13 s on 4 vCPUs (Intel Xeon).", "The learned potential PET-OMat, screening and relaxations of candidate slabs, 3 runs (at most 96 atoms): from 47 s (1 face) to 3.9 min (15 faces) on 16 vCPUs (AMD EPYC), summing to 5.8 min.", "r²SCAN relaxation in a fixed cell, 5 runs (spin-polarised, cell with vacuum): from 87 s (24 atoms, 70 k-points, 5 steps) to 6.0 min (60 atoms, 21 k-points, 5 steps) on 16 vCPUs (Intel Xeon), summing to 16 min.", "r²SCAN single point, 9 runs (spin-polarised): from 48 s (12 atoms, 1,200 k-points) to 5.7 min (48 atoms, 80 k-points, cell with vacuum) on 16 vCPUs (Intel Xeon), summing to 19 min.", "Together these used 11 vCPU-hours.", "These runs were for 5 cuts of its faces together."]}}